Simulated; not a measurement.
{"formula": "CaMg2Au4Ga", "space_group": "R-3m", "property": "electric field gradients and quadrupole couplings", "method": {"name": "r²SCAN", "program": "dft", "known_error": "These runs use's own PAW data, which differ from the ground state's."}, "notes": ["The gradients are for atoms at rest. Vzz is the tensor's principal value of largest size. A coupling is the size of eQVzz/h, for the isotope's tabulated quadrupole moment Q (Stone, IAEA, INDC(NDS)-0833, 2021). A site's number counts its element's sites in the structure's order.", "Spin–orbit coupling is left out, which can move the gradients at and beside Au. In our tests it moved some heavy elements' by next to nothing, and Bi's in Bi₂Se₃ by over half."], "caution": "Some of these results are doubtful; see the notes after them.", "structure": {"cell": {"a": 4.587, "c": 25.608}, "sites": [["Ca", "3a", 0, 0, 0], ["Mg", "6c", 0, 0, 0.2412], ["Au", "6c", 0, 0, 0.1281], ["Au", "6c", 0, 0, 0.3967], ["Ga", "3b", 0, 0, 0.5]], "relaxed_in": "r²SCAN", "starting_structure": "a calculated one from the Alexandria database"}, "values": {"sites": {"Ca": {"Vzz_1e21_V_per_m2": -0.3, "asymmetry": 0.0, "isotope": "43Ca", "quadrupole_coupling_size_MHz": 0.296, "highest_NQR_line_MHz": 0.063}, "Mg": {"Vzz_1e21_V_per_m2": 1.49, "asymmetry": 0.0, "isotope": "25Mg", "quadrupole_coupling_size_MHz": 7.19, "highest_NQR_line_MHz": 2.16}, "Au1": {"Vzz_1e21_V_per_m2": 5.15, "asymmetry": 0.0, "Vzz_axis": "along c (towards a neighbouring Mg)", "isotope": "197Au", "quadrupole_coupling_size_MHz": 68.1, "highest_NQR_line_MHz": 34.0}, "Au2": {"Vzz_1e21_V_per_m2": -2.43, "asymmetry": 0.0, "Vzz_axis": "along c (towards a neighbouring Ga)", "isotope": "197Au", "quadrupole_coupling_size_MHz": 32.1, "highest_NQR_line_MHz": 16.1}, "Ga": {"Vzz_1e21_V_per_m2": -0.51, "asymmetry": 0.0, "isotope": "69Ga", "quadrupole_coupling_size_MHz": 2.13, "highest_NQR_line_MHz": 1.06}}}, "ground_state": {"method": "r²SCAN", "program": "dft", "energy_above_hull_meV_per_atom": 115, "magnetic_order": "none"}, "notes_on_the_results": {"notes": ["At Au2, a coarser mesh of k-points changes the gradient by 7%.", "By Löwdin's projections in the DFT code, Au1's d orbitals hold 9.74 electrons, and dxy + dx²−y² − (dxz + dyz)/2 − dz² is −0.02, with z along the axis of Vzz; Au2's d orbitals hold 9.74 electrons, and dxy + dx²−y² − (dxz + dyz)/2 − dz² is +0.03, with z along the axis of Vzz. These counts move charge from anions to cations, so they compare only between sites with like neighbours, and to about 0.03 electron. A positive imbalance makes Vzz more positive, but uneven p orbitals, which aren't counted, often outweigh it.", "The gradient at Au1 and Au2 is less sure than the known error says. Those of linear gold(I) were 11 to 38% too small, and those of square-planar gold(III) up to 1.9 mm/s off, most of all where the measured one is near zero.", "At Ca, Mg and Ga, a coarser mesh of k-points may change the gradient by up to a quarter, or by 0.04 × 10²¹ V/m² where it is small."]}, "run_times": {"this_property": ["r²SCAN single point with electric field gradients (8 atoms, 2,916 k-points): 89 s on 4 vCPUs (Intel Xeon).", "r²SCAN single point with electric field gradients on a coarser k-mesh as a check (8 atoms, 1,372 k-points): 92 s on 4 vCPUs (Intel Xeon).", "r²SCAN single point (8 atoms, 578 k-points): 17 s on 4 vCPUs (AMD EPYC).", "Together these used 13 vCPU-minutes."]}}